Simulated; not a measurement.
{"formula": "Ba2Fe6O11", "space_group": "Pnnm", "property": "refractive index and optical absorption", "method": {"name": "r²SCAN+U by independent particles, moved to HSE06's gap, without excitons, local fields, phonons or spin–orbit coupling", "program": "dft", "known_error": "We have no test on magnets, and in our tests on 54 other crystals with direct gaps over 1.2 eV, it missed the refractive index measured below the gap by 3% on average."}, "notes": ["In a magnet one shift for all transitions is crude, and those within an ion's own shell, which colour many such crystals, are missing. Its magnetic order, with its orbitals, has less symmetry than the given structure, and so adds to any difference between polarisations. Domains, or warmth, would average that part out.", "The onsets share the error of HSE06's gap. In our tests on 44 magnetic insulators of 3d metals, HSE06 missed the measured gap, mostly an edge of absorption, by 0.7 eV on average, and was usually too wide.", "Coordinates of k are in the reciprocal axes of the conventional cell.", "The remaining notes are on the crystal's structure and ground state.", "In our tests on oxides, the gap in r²SCAN with a U missed measured ones by 0.5 eV on average, and was about as often too wide as too narrow.", "r²SCAN+U can choose the wrong magnetic order, or give one to a crystal that really has none."], "caution": "The crystal's structure or ground state is in some doubt; see the notes after the results.", "values": {"refractive_index_at_long_wavelengths": 2.04, "electronic_permittivity": 4.14, "refractive_index_at_589_nm": 2.11, "refractive_index_at_589_nm_by_polarisation": {"along a": 2.11, "along b": 2.1, "along c": 2.12}, "birefringence_at_long_wavelengths": 0.014, "birefringence_at_589_nm": 0.021, "abbe_number": 17, "onset_of_direct_absorption_at_1_per_μm_eV": 3.48, "onset_above_band_gap_eV": 0.29, "onset_of_direct_absorption_at_10_per_μm_eV": 4.07, "direct_absorption_at_589_nm_per_μm": 0, "efficiency_of_an_ideal_solar_cell_0.5_μm_thick_by_direct_absorption_percent": 1.9}, "structure": {"cell": {"a": 5.193, "b": 23.08, "c": 8.928}, "sites": [["Ba", "4g", -0.0318, 0.1541, 0], ["Ba", "4g", 0.3891, 0.3598, 0], ["Fe", "2a", 0, 0, 0], ["Fe", "2c", 0, 0.5, 0], ["Fe", "4e", 0, 0, 0.3317], ["Fe", "8h", 0.0082, 0.5735, 0.3222], ["Fe", "8h", 0.1145, 0.7142, 0.2062], ["O", "4g", 0.0621, 0.7038, 0], ["O", "4g", 0.3232, 0.9454, 0], ["O", "4g", 0.33, 0.545, 0], ["O", "8h", 0.0115, 0.3463, 0.3202], ["O", "8h", 0.0291, 0.2144, 0.2621], ["O", "8h", 0.1457, 0.0504, 0.1632], ["O", "8h", 0.1797, 0.4513, 0.1579]], "relaxed_in": "r²SCAN+U (U = 2.5 eV on Fe)", "starting_structure": "a measured one from the Crystallography Open Database"}, "ground_state": {"method": "r²SCAN+U", "program": "dft", "energy_above_hull_meV_per_atom": 10, "magnetic_order": "antiferromagnetic"}, "notes_on_the_results": {"notes": ["Every transition is moved up by 1.00 eV, which makes the least direct gap 3.20 eV, as in HSE06. That is also its band gap, to within 0.02 eV.", "The transition across r²SCAN+U's least direct gap, at the zone-boundary point k = (0.5, 0, 0.5), is weak: its Kane energy 2|p|²/m is 0.02 eV, as a mean over polarisations (0.06 along a, 0.00 along b and 0.00 along c). The first transition at that point whose mean Kane energy is 1 eV or more lies 1.46 eV higher.", "Some polarisation reaches 1 per μm at 3.22 eV, and at 3.65 eV all of them do, a spread of 0.43 eV. By axis, it is first reached at 3.22 eV along a, 3.65 eV along b and 3.29 eV along c. In between, the strongest absorption falls back to 0.97 per μm, at 3.32 eV.", "Up to 10 eV, the mean ε₂, smoothed by 0.1 eV, has a peak of 5.2 at 5.3 eV.", "Sunlight (AM1.5G) offers 1.1 mA/cm² above the band gap of 3.19 eV, of which a film 500 nm thick on a mirror, with no reflection at its front, absorbs 0.7. With only the radiative loss of a perfect absorber with that gap, a film's efficiency would be 1.9%.", "The remaining notes are on the crystal's structure and ground state.", "The crystal's relaxation moved far from the starting structure.", "A non-collinear magnetic order, of which none was calculated, is likely to be lower.", "In its magnetic order, a distortion shifts atoms by up to 0.03 Å, which is averaged out in the structure that is given."]}, "run_times": {"this_property": ["HSE06 single point with band energies (76 atoms, 6 k-points, bands at 2 k-points, spin-polarised): 2.3 min on 32 vCPUs (AMD EPYC).", "r²SCAN+U single point with independent-particle optics (76 atoms, 48 k-points, 24-point k-mesh for the optics, 751 bands, k·p interpolation between the k-points, spin-polarised): 14 min on 16 vCPUs (Intel Xeon).", "r²SCAN+U single point with independent-particle optics (76 atoms, 48 k-points, 1 k-point for the optics, 267 empty bands, spin-polarised): 26 min on 16 vCPUs (AMD EPYC).", "Together these used 12 vCPU-hours."]}}